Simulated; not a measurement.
{"formula": "C12H8CdN2O4S", "space_group": "P-42_1m", "property": "Pockels effect", "method": {"name": "r²SCAN perturbation theory for χ⁽²⁾, the Raman tensors and the Born charges, and r²SCAN+rVV10 finite displacements for the vibrations at Γ, in a clamped cell at 0 K and at low optical frequency", "program": "The DFT code, with our own scripts for combining those by Veithen, Gonze and Ghosez's formula", "known_error": "In our tests of χ⁽²⁾, from which the electrons' part follows, on 17 crystals with gaps over 1.5 eV in r²SCAN, a main entry was typically 15% from the one measured with infrared light and at worst 3 times it, in NaNO₂, and small entries were far rougher."}, "notes": ["The electrons' response keeps r²SCAN's own gap, which is about 2.1 eV on its k-mesh, though a mesh can miss the band edges. The electrons' part of r doesn't rest on the vibrations, and is given for its own best directions.", "The groups that contain hydrogen are held in one orientation here. In a real crystal such groups often turn or are disordered, which can average their share of the effect away.", "The remaining notes are on the crystal's structure and ground state.", "The gap in r²SCAN+rVV10 is typically 20 to 30% too narrow, by our tests."], "structure": {"cell": {"a": 6.857, "c": 14.312}, "sites": [["N", "2c", 0, 0.5, 0.1275], ["N", "2c", 0, 0.5, 0.7987], ["H", "4e", 0.2128, 0.7128, 0.1341], ["H", "4e", 0.2116, 0.7116, 0.7937], ["H", "4e", 0.2222, 0.7222, 0.3075], ["H", "4e", 0.222, 0.722, 0.6183], ["Cd", "2c", 0, 0.5, 0.966], ["C", "2c", 0, 0.5, 0.322], ["C", "2c", 0, 0.5, 0.4208], ["C", "2c", 0, 0.5, 0.5055], ["C", "2c", 0, 0.5, 0.6042], ["C", "4e", 0.1191, 0.6191, 0.175], ["C", "4e", 0.1189, 0.6189, 0.7514], ["C", "4e", 0.124, 0.624, 0.2716], ["C", "4e", 0.1241, 0.6241, 0.6546], ["O", "8f", 0.0168, 0.8268, 0.9387], ["S", "2a", 0, 0, 0]], "relaxed_in": "r²SCAN+rVV10", "starting_structure": "a measured one from the Crystallography Open Database"}, "values": {"largest_r_pm_per_V": null, "largest_n3r_pm_per_V": null, "largest_n3r_over_the_permittivity_along_the_field_pm_per_V": null, "largest_electrons_part_pm_per_V": 0.03, "refractive_indices_for_light_polarised": {"across c": 1.546, "along c": 1.968}}, "ground_state": {"method": "r²SCAN+rVV10", "program": "dft", "energy_above_hull_meV_per_atom": 310, "magnetic_order": "none"}, "notes_on_the_results": {"notes": ["No r is given. A vibration at Γ is imaginary, at 65i cm⁻¹, so in r²SCAN+rVV10 the crystal would distort, unless zero-point motion or heat holds it. The ions' response is given only at a minimum. That vibration's kinetic energy is 63% O and 29% C. Moving the atoms along the vibration at 65i cm⁻¹ would lower the space group to P-4."]}, "run_times": {"this_property": ["r²SCAN DFPT Raman tensors and χ⁽²⁾ with their ground state (56 atoms, 32 k-points, further k-points of its own for the field's response): 3.6 min on 16 vCPUs (Intel Xeon).", "r²SCAN+rVV10 finite-difference Γ-point phonons with their ground state (56 atoms, 32 k-points): 20 min on 16 vCPUs (Intel Xeon).", "r²SCAN DFPT permittivity and Born charges with their ground state (56 atoms, 32 k-points, further k-points of its own for the field's response): 70 s on 16 vCPUs (Intel Xeon).", "Together these used 6.5 vCPU-hours."]}}